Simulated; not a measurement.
{"formula": "Nb2W3Mo2", "space_group": "C2/m", "property": "electric field gradients and quadrupole couplings", "method": {"name": "r²SCAN", "program": "dft", "known_error": "In our tests on 74 crystals, 83 quadrupole couplings of various elements lay typically 10% from the measured ones, and within 25% four times in five, though small ones can be far off."}, "notes": ["Spin–orbit coupling is left out, which can move the gradients at and beside W. In our tests it moved some heavy elements' by next to nothing, and Bi's in Bi₂Se₃ by over half."], "caution": "Some of these results are doubtful; see the notes after them.", "structure": {"cell": {"a": 10.133, "b": 3.192, "c": 7.144, "beta": 98.11}, "sites": [["Nb", "4i", 0.4299, 0, 0.2864], ["W", "2a", 0, 0, 0], ["W", "4i", 0.2877, 0, 0.8588], ["Mo", "4i", 0.1467, 0, 0.4276]], "relaxed_in": "r²SCAN", "starting_structure": "a calculated one from the Alexandria database"}, "values": {"sites": null}, "ground_state": {"method": "r²SCAN", "program": "dft", "energy_above_hull_meV_per_atom": 18, "magnetic_order": "none"}, "notes_on_the_results": {"notes": ["The gradients are for atoms at rest. Vzz is the tensor's principal value of largest size, in 10²¹ V/m², and η its asymmetry. C_Q is the size of eQVzz/h, for ⁹³Nb, which has spin 9/2 and Q = −320 mb (Stone, IAEA, INDC(NDS)-0833, 2021). A site's number counts its element's sites in the structure's order. None is given as a value, since a gradient at Nb didn't settle.", "The gradient at Nb didn't settle, since its Vzz of about −0.21 changes by 0.12 on a coarser mesh of k-points.", "Vzz at other sites: W1 +8.47, W2 −3.06, Mo +1.05.", "At another element's site that isn't called unsure, a coarser mesh of k-points may change the gradient by up to a quarter, or by 0.04 × 10²¹ V/m² where it is small.", "The remaining notes are on the crystal's structure and ground state.", "Another structure of this formula, one from Alexandria in space group R-3m, lies 16 meV per atom below the crystal."]}, "run_times": {"this_property": ["r²SCAN single point with electric field gradients, 2 runs (7 atoms): 17 s (1,800 k-points) and 23 s (3,888 k-points) on 16 vCPUs (AMD EPYC)."]}}